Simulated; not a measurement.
{"formula": "ZnSc2S4", "space_group": "Pnma", "property": "refractive index and optical absorption", "method": {"name": "r²SCAN by independent particles, moved to HSE06's gap, without excitons, local fields, phonons or spin–orbit coupling", "program": "dft", "known_error": "In our tests on 54 crystals with direct gaps over 1.2 eV, it missed the refractive index measured below the gap by 3% on average, while Abbe numbers were about a quarter too high, and absorption near the edge was often only half the measured."}, "notes": ["The onsets share the error of HSE06's gap. In our tests on 150 semiconductors to which it gave 1 to 4 eV, HSE06 missed the measured gap by 0.3 eV on average, and was up to about 1 eV too narrow in ionic ones.", "The remaining notes are on the crystal's structure and ground state.", "The gap in r²SCAN is typically 20 to 30% too narrow, by our tests."], "caution": "The crystal's structure or ground state is in some doubt; see the notes after the results.", "structure": {"cell": {"a": 12.806, "b": 7.418, "c": 6.104}, "sites": [["Zn", "4c", 0.0909, 0.25, 0.4133], ["Sc", "4a", 0, 0, 0], ["Sc", "4c", 0.2619, 0.25, 0.0029], ["S", "4c", 0.0895, 0.25, 0.7842], ["S", "4c", 0.4246, 0.25, 0.2501], ["S", "8d", 0.1686, 0.0037, 0.2393]], "relaxed_in": "r²SCAN", "starting_structure": "a guess, made by putting other elements into another crystal's structure, and relaxing or resizing it with learned potentials"}, "values": {"refractive_index_at_long_wavelengths": 2.53, "electronic_permittivity": 6.41, "refractive_index_at_589_nm": 2.73, "refractive_index_at_589_nm_by_polarisation": {"along a": 2.72, "along b": 2.73, "along c": 2.72}, "birefringence_at_long_wavelengths": 0.008, "birefringence_at_589_nm": 0.01, "abbe_number": null, "onset_of_direct_absorption_at_1_per_μm_eV": 3.08, "onset_above_band_gap_eV": 0.39, "onset_of_direct_absorption_at_10_per_μm_eV": 3.35, "direct_absorption_at_589_nm_per_μm": 0, "efficiency_of_an_ideal_solar_cell_0.5_μm_thick_by_direct_absorption_percent": 4.5}, "ground_state": {"method": "r²SCAN", "program": "dft", "energy_above_hull_meV_per_atom": 29, "magnetic_order": "none"}, "notes_on_the_results": {"notes": ["Every transition is moved up by 0.72 eV, which makes the least direct gap 2.69 eV, as in HSE06. That is also its band gap.", "The transition across r²SCAN's least direct gap, at Γ, is weak: its Kane energy 2|p|²/m is 0.10 eV, as a mean over polarisations (0.20 along a, 0.00 along b and 0.10 along c). Several states lie at each end, and the Kane energy is summed over those at one end. The first transition at that point whose mean Kane energy is 1 eV or more lies 0.50 eV higher.", "Direct absorption that is under 1 per μm, but can still matter in a thick piece, begins at the least direct gap of 2.69 eV.", "The polarisations' onsets lie close together: their spread, from where one reaches 1 per μm to where all do, is 0.06 eV.", "Up to 10 eV, the mean ε₂, smoothed by 0.1 eV, has peaks of 9.6 at 4.1 eV and 8.2 at 6.3 eV.", "The mean index rises by 0.1831 from 656 to 486 nm, for an Abbe number of 9.4, which doesn't count, since the crystal absorbs at or near those wavelengths.", "Sunlight (AM1.5G) offers 4.1 mA/cm² above the band gap of 2.69 eV, of which a film 500 nm thick on a mirror, with no reflection at its front, absorbs 2.1. With only the radiative loss of a perfect absorber with that gap, a film's efficiency would be 4.5%.", "The remaining notes are on the crystal's structure and ground state.", "Another structure of this formula, one from the Materials Project in space group Fd-3m, lies 26 meV per atom below the crystal."]}, "run_times": {"this_property": ["HSE06 single point with band energies (28 atoms, 18 k-points, bands at 7 k-points): 32 s on 32 vCPUs (AMD EPYC).", "r²SCAN single point with independent-particle optics (28 atoms, 36 k-points, 18-point k-mesh for the optics, 266 bands, k·p interpolation between the k-points): 3.2 min on 4 vCPUs (AMD EPYC).", "r²SCAN single point with independent-particle optics (28 atoms, 36 k-points, 1 k-point for the optics, 85 empty bands): 60 s on 4 vCPUs (AMD EPYC).", "Together these used 34 vCPU-minutes."]}}